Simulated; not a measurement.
{"formula": "La2NBr2F", "space_group": "Ibam", "property": "point defect", "of": {"defect": "Er on La's site"}, "method": {"name": "HSE06 supercell at one k-point, with the atoms held where r²SCAN left them after a search in PBEsol, and corrected for its size, with the 4f electrons of Er held in the core, as many as Er³⁺ has", "program": "VASP 6.6.1, with our DFT code for the band gap and the permittivities, and pydefect 0.10.1 for the correction", "known_error": "This sort of defect wasn't checked systematically, but donors' levels deeper than 0.1 eV were 0.3 eV from measured ones on average, and anion vacancies' 0.5 eV; any level at which the 4f shell of Er gains or loses an electron is missing, and so is any charge that needs one."}, "notes": ["Charges from +2 to −2 were calculated, in a supercell of 60 atoms whose images lie 12.0 Å apart. There, at one mean-value k-point, away from Γ, VASP relaxed 15 defect structures with PBEsol, and then, with r²SCAN, the best at each charge that the defect held. A relaxation stops, often at its first step in the second functional, once it is predicted to gain under 4 meV more in the first or 8 meV in the second, and that gain is counted. One that runs out of steps may have up to 50 meV left. The size correction (after Kumagai and Oba) uses a static permittivity of 12.2 to 18.1 by axis.", "An electron that might trap itself beside it wasn't sought. Only the nearest neighbours are listed, so longer bonds may be left out.", "The remaining notes are on the crystal's structure and ground state.", "The gap of a halide in r²SCAN is typically 25 to 35% too narrow, by our tests."], "caution": "Some of these results are doubtful; see the notes after them.", "structure": {"cell": {"a": 6.016, "b": 14.862, "c": 5.983}, "sites": [["La", "8j", 0.2154, 0.0838, 0], ["N", "4a", 0, 0, 0.25], ["Br", "8j", 0.2323, 0.3193, 0], ["F", "4b", 0.5, 0, 0.25]], "relaxed_in": "r²SCAN", "starting_structure": "a calculated one, made by putting other elements into a structure from the Materials Project or the Crystallography Open Database and relaxing it with the learned potential PET-OMat"}, "values": {"host_band_gap_eV": 3.76, "stable_charges": null, "transition_levels": [{"charges": "+1/0", "above_valence_band_eV": null, "below_conduction_band_eV": null}]}, "ground_state": {"method": "r²SCAN", "program": "our DFT code", "energy_above_hull_meV_per_atom": 0, "magnetic_order": "none"}, "notes_on_the_results": {"notes": ["VASP then ran HSE06 on two of the defect's structures and on the perfect cell, with the atoms held. Those are the states that were stable in r²SCAN or might become so, and the hybrid hasn't tested any other charge. The valence-band top is the perfect cell's highest level, moved by r²SCAN's step from its k-point to the true top, and the gap of 3.8 eV is HSE06's by our DFT code.", "The study in r²SCAN has these doubts. A hole traps itself beside it by 0.54 eV, and in the perfect crystal by 0.53 eV, so the defect hardly binds it, and the energy and levels at a charge of +1 aren't counted. The hybrid ran only on its structures, so a level beside a charge of +1 isn't settled here either.", "As the Fermi level rises through the gap, the defect's charge seems to go from +1 to 0. (+1/0) isn't settled, and came out 0.39 eV above the valence-band top and 3.38 eV below the conduction-band bottom. No negative state was found to be stable in the gap.", "Counting from the valence-band top, the study from r²SCAN's energies, in the same gap, has (+1/0) at 0.53 eV. That study's energy at a charge of +1 isn't plain r²SCAN's, whose self-interaction tends to spread a carrier. The trapped hole's energy is taken from its orbital, as calculated in the same structure without that carrier. Not all of that study's levels are settled.", "At a charge of 0, it has 2 N at 2.17 Å, 2 F at 2.39 Å and 3 Br at 3.16 to 3.37 Å, where La had 2 N at 2.34 Å, 2 F at 2.59 Å and 3 Br at 3.24 to 3.34 Å, and lies 0.3 Å off the site. At a charge of +1, with one unpaired electron and 76% of the atoms' spin on two N, it has 2 N at 2.17 Å, 2 F at 2.39 Å and 3 Br at 3.18 to 3.37 Å, where La had 2 N at 2.34 Å, 2 F at 2.59 Å and 3 Br at 3.24 to 3.34 Å, and lies 0.3 Å off the site.", "With self-interaction taken out, the study in r²SCAN traps a hole 0.53 eV from the valence-band top, at a charge of +1. Methods can differ by half an eV or more on such a carrier, even on one structure.", "The 4f electrons of Er are held in the core, so any band edge, level or trapping that they would bring is left out. Much of the conduction-band bottom lies on La, whose 4f levels r²SCAN misplaces, so the defect's levels are less sure than usual.", "HSE06 often makes so wide a gap too narrow, by a few tenths of an eV or, in the widest, by over 2 eV, so levels may lie further from one edge or both than is given, and one just inside the true gap may be missed."]}, "run_times": {"this_property": ["Our DFT code, r²SCAN single point (12 atoms, 32 k-points): 9 s on 4 vCPUs (Intel Xeon).", "Our DFT code, HSE06 single point with band energies (12 atoms, 32 k-points, bands at 1 k-point): 82 s on 16 vCPUs (Intel Xeon).", "Our DFT code, r²SCAN single point with band energies (12 atoms, 64 k-points, bands at 4 k-points): 17 s on 4 vCPUs (Intel Xeon).", "Our DFT code, r²SCAN DFPT Γ-point phonons, permittivity and Born charges with their ground state (12 atoms, 32 k-points, further k-points of its own for the field's response): 37 s on 16 vCPUs (Intel Xeon).", "pydefect, finite-size charge corrections, 19 runs: 2 to 4 s each on 4 vCPUs, summing to 53 s.", "Its runs, timed or not, include those on the perfect crystal, and the semilocal search for the defect's structures."]}}